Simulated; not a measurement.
{"material": "Si₀.₇₅Ge₀.₂₅/Si₀.₁₂₅Ge₀.₈₇₅ on Si₀.₇₅Ge₀.₂₅(110)", "family": "junctions of silicon, germanium and tin", "design": {"substrate": "Si0.75Ge0.25", "face": "110", "first": "Si0.75Ge0.25", "second": "Si0.125Ge0.875"}, "junction": "Si₀.₇₅Ge₀.₂₅/Si₀.₁₂₅Ge₀.₈₇₅ on Si₀.₇₅Ge₀.₂₅(110)", "substrate": "Si0.75Ge0.25", "face": "110", "method": "VASP. Each layer is strained to the substrate's lattice and relaxed in r²SCAN+rVV10. Its band edges are HSE06's, plus the shift that spin–orbit coupling gives the valence edge in r²SCAN. A superlattice of the two, relaxed in r²SCAN, lines them up. An alloy's conduction edge is the centre of its lowest unfolded valley. Its valence edge comes from the centre of its cell's three top levels, split again by the standard three-band formula, with its parents' calculated splitting under this strain and the cell's own strength of spin–orbit coupling.", "check_against_measurements": {"summary": "Against 19 measured junctions on (001), the barrier for holes missed by 0.10 eV on average, which passed narrowly. Most were measured by only one laboratory each, 17 have pure silicon as one side, and only three differ in tin, by up to 10%. The four barriers for electrons all join silicon to alloys with at most 35% germanium, so those in germanium-rich or tin alloys are unchecked, as are junctions of germanium with its tin alloys, the (110) face and the gaps.", "properties": {"barrier for holes": {"bar": "met", "least_change_taken_as_resolved": "0.2 eV"}, "barrier for electrons": {"bar": "missed, with only four measured junctions against the six needed, though those were 0.05 eV off on average", "least_change_taken_as_resolved": "0.2 eV"}}}, "limits": "The atoms are at rest and the interfaces abrupt. Each layer is taken as coherent and uniform, whether or not it could be grown so. This method's gaps are mostly too small, by up to about 0.3 eV in cubic III–V compounds, 0.5 in cubic II–VI ones and 0.9 in ZnO, so it can close a narrow gap that is really open. Against the centre of the top levels in cells of 256 atoms, in r²SCAN without spin–orbit coupling, an alloy's valence edge was mostly within 0.04 eV, but up to 0.12 too low in alloys of very unlike anions, whose highest, partly localised level lay up to 0.18 above it. The small cell also mixes the valleys, so the conduction edge can lie 0.3 eV above the cell's lowest level, and is then uncertain by about 0.1.", "definition": "A barrier is the step in energy that a carrier meets in passing from the first layer into the second, as the mean of the superlattice's two interfaces. For electrons it is the second layer's conduction edge less the first's, and for holes the first layer's valence edge less the second's.", "barriers_eV": {"HSE06": {"electrons": 0.18, "holes": -0.635}, "HSE06 with spin–orbit coupling": {"electrons": 0.18, "holes": -0.667}}, "alignment_as_calculated": "of type II, with electrons in the first layer and holes in the second, whose edges lie 0.37 eV apart, though its smaller barrier is near enough to zero for the method's error to change the type", "first_layer": {"material": "Si0.75Ge0.25", "cell": "one special quasirandom structure of 32 atoms", "unstrained_a_by_Vegards_law_A": 5.486, "mean_strain_in_plane_percent": 0.0, "strain_along_growth_axis_percent": -0.17, "mean_tensile_stress_in_plane_GPa": 0.2, "mean_bond_lengths_A": {"Ge–Ge": 2.43, "Si–Ge": 2.39, "Si–Si": 2.358}, "band_gap_eV": {"HSE06": 1.074, "HSE06 with spin–orbit coupling": 1.035}, "HSE06_valleys_above_conduction_edge_eV": {"Δ": [0.01, 0.01, 0.0], "X": [0.1, 0.13, 0.08], "L": [0.75, 0.77, 0.78, 0.79], "Γ": [2.07]}, "splitting_of_top_two_valence_bands_from_its_parents_under_this_strain_eV": 0.0, "small_cells_own_highest_level_above_the_valence_edge_eV": 0.007, "structure_before_relaxing": {"cell_A": [[7.758, 0.0, 0.0], [0.0, 10.972, 0.0], [0.0, 0.0, 7.758]], "symbols": ["Si", "Si", "Si", "Ge", "Si", "Si", "Si", "Si", "Ge", "Si", "Si", "Si", "Ge", "Si", "Si", "Si", "Si", "Si", "Si", "Si", "Si", "Ge", "Ge", "Si", "Ge", "Si", "Ge", "Si", "Si", "Ge", "Si", "Si"], "positions_A": [[0.0, 0.0, 0.97], [0.0, 1.372, 2.909], [1.94, 2.743, 2.909], [1.94, 4.114, 0.97], [0.0, 0.0, 4.849], [0.0, 1.372, 6.789], [1.94, 2.743, 6.789], [1.94, 4.114, 4.849], [0.0, 5.486, 0.97], [0.0, 6.858, 2.909], [1.94, 8.229, 2.909], [1.94, 9.6, 0.97], [0.0, 5.486, 4.849], [0.0, 6.858, 6.789], [1.94, 8.229, 6.789], [1.94, 9.6, 4.849], [3.879, 0.0, 0.97], [3.879, 1.372, 2.909], [5.819, 2.743, 2.909], [5.819, 4.114, 0.97], [3.879, 0.0, 4.849], [3.879, 1.372, 6.789], [5.819, 2.743, 6.789], [5.819, 4.114, 4.849], [3.879, 5.486, 0.97], [3.879, 6.858, 2.909], [5.819, 8.229, 2.909], [5.819, 9.6, 0.97], [3.879, 5.486, 4.849], [3.879, 6.858, 6.789], [5.819, 8.229, 6.789], [5.819, 9.6, 4.849]]}, "structure_after_relaxing": {"cell_A": [[7.758, 0.0, 0.0], [0.0, 10.972, 0.0], [0.0, 0.0, 7.745]], "symbols": ["Si", "Si", "Si", "Ge", "Si", "Si", "Si", "Si", "Ge", "Si", "Si", "Si", "Ge", "Si", "Si", "Si", "Si", "Si", "Si", "Si", "Si", "Ge", "Ge", "Si", "Ge", "Si", "Ge", "Si", "Si", "Ge", "Si", "Si"], "positions_A": [[0.008, 0.005, 0.972], [-0.003, 1.362, 2.912], [1.939, 2.7, 2.932], [1.931, 4.067, 0.971], [0.004, -0.0, 4.837], [0.023, 1.349, 6.769], [1.919, 2.726, 6.748], [1.955, 4.09, 4.836], [-0.018, 5.514, 0.972], [0.024, 6.888, 2.909], [1.939, 8.237, 2.909], [1.937, 9.601, 0.978], [0.006, 5.492, 4.837], [-0.003, 6.904, 6.773], [1.92, 8.263, 6.774], [1.933, 9.606, 4.831], [3.873, -0.021, 0.992], [3.883, 1.355, 2.908], [5.82, 2.723, 2.909], [5.826, 4.097, 0.999], [3.877, -0.026, 4.817], [3.854, 1.341, 6.773], [5.84, 2.75, 6.773], [5.802, 4.117, 4.809], [3.896, 5.484, 0.994], [3.855, 6.866, 2.932], [5.819, 8.243, 2.913], [5.823, 9.627, 0.952], [3.872, 5.464, 4.817], [3.882, 6.883, 6.748], [5.839, 8.27, 6.771], [5.826, 9.631, 4.858]]}}, "second_layer": {"material": "Si0.125Ge0.875", "cell": "one special quasirandom structure of 32 atoms", "unstrained_a_by_Vegards_law_A": 5.623, "mean_strain_in_plane_percent": -2.44, "strain_along_growth_axis_percent": 1.14, "mean_tensile_stress_in_plane_GPa": -4.6, "mean_bond_lengths_A": {"Ge–Ge": 2.415, "Si–Ge": 2.375, "Si–Si": 2.356}, "band_gap_eV": {"HSE06": 0.62, "HSE06 with spin–orbit coupling": 0.549}, "HSE06_valleys_above_conduction_edge_eV": {"X": [0.45, 0.42, 0.0], "Δ": [0.3, 0.29, 0.0], "L": [0.56, 0.55, 0.1, 0.11], "Γ": [0.83]}, "splitting_of_top_two_valence_bands_from_its_parents_under_this_strain_eV": 0.13, "small_cells_own_highest_level_above_the_valence_edge_eV": -0.005, "structure_before_relaxing": {"cell_A": [[7.758, 0.0, 0.0], [0.0, 10.972, 0.0], [0.0, 0.0, 8.071]], "symbols": ["Si", "Si", "Ge", "Ge", "Ge", "Ge", "Ge", "Si", "Ge", "Ge", "Ge", "Ge", "Ge", "Ge", "Ge", "Si", "Ge", "Ge", "Ge", "Ge", "Ge", "Ge", "Ge", "Ge", "Ge", "Ge", "Ge", "Ge", "Ge", "Ge", "Ge", "Ge"], "positions_A": [[0.0, 0.0, 1.009], [0.0, 1.372, 3.027], [1.94, 2.743, 3.027], [1.94, 4.114, 1.009], [0.0, 0.0, 5.044], [0.0, 1.372, 7.062], [1.94, 2.743, 7.062], [1.94, 4.114, 5.044], [0.0, 5.486, 1.009], [0.0, 6.858, 3.027], [1.94, 8.229, 3.027], [1.94, 9.6, 1.009], [0.0, 5.486, 5.044], [0.0, 6.858, 7.062], [1.94, 8.229, 7.062], [1.94, 9.6, 5.044], [3.879, 0.0, 1.009], [3.879, 1.372, 3.027], [5.819, 2.743, 3.027], [5.819, 4.114, 1.009], [3.879, 0.0, 5.044], [3.879, 1.372, 7.062], [5.819, 2.743, 7.062], [5.819, 4.114, 5.044], [3.879, 5.486, 1.009], [3.879, 6.858, 3.027], [5.819, 8.229, 3.027], [5.819, 9.6, 1.009], [3.879, 5.486, 5.044], [3.879, 6.858, 7.062], [5.819, 8.229, 7.062], [5.819, 9.6, 5.044]]}, "structure_after_relaxing": {"cell_A": [[7.758, 0.0, 0.0], [0.0, 10.972, 0.0], [0.0, 0.0, 8.043]], "symbols": ["Si", "Si", "Ge", "Ge", "Ge", "Ge", "Ge", "Si", "Ge", "Ge", "Ge", "Ge", "Ge", "Ge", "Ge", "Si", "Ge", "Ge", "Ge", "Ge", "Ge", "Ge", "Ge", "Ge", "Ge", "Ge", "Ge", "Ge", "Ge", "Ge", "Ge", "Ge"], "positions_A": [[0.007, 0.039, 1.032], [0.01, 1.339, 2.997], [1.909, 2.752, 3.04], [1.937, 4.091, 1.008], [0.025, 0.018, 4.999], [0.009, 1.333, 7.058], [1.934, 2.773, 7.012], [1.931, 4.091, 5.023], [0.006, 5.506, 1.005], [0.008, 6.843, 3.024], [1.936, 8.272, 3.042], [1.91, 9.612, 1.01], [0.025, 5.477, 5.027], [0.008, 6.843, 7.03], [1.931, 8.279, 7.013], [1.932, 9.597, 5.024], [3.874, 0.021, 1.006], [3.87, 1.357, 3.024], [5.849, 2.721, 3.014], [5.821, 4.096, 1.009], [3.854, -0.01, 5.026], [3.871, 1.357, 7.029], [5.825, 2.744, 7.038], [5.827, 4.085, 5.022], [3.874, 5.503, 1.008], [3.87, 6.848, 3.022], [5.822, 8.243, 3.015], [5.85, 9.618, 1.011], [3.854, 5.469, 5.024], [3.87, 6.851, 7.032], [5.826, 8.25, 7.04], [5.825, 9.591, 5.023]]}}, "superlattice_before_relaxing": {"cell_A": [[7.758, 0.0, 0.0], [0.0, 10.972, 0.0], [0.0, 0.0, 31.576]], "symbols": ["Si", "Si", "Si", "Ge", "Si", "Si", "Si", "Si", "Ge", "Si", "Si", "Si", "Ge", "Si", "Si", "Si", "Si", "Si", "Si", "Si", "Si", "Ge", "Ge", "Si", "Ge", "Si", "Ge", "Si", "Si", "Ge", "Si", "Si", "Si", "Si", "Si", "Ge", "Si", "Si", "Si", "Si", "Ge", "Si", "Si", "Si", "Ge", "Si", "Si", "Si", "Si", "Si", "Si", "Si", "Si", "Ge", "Ge", "Si", "Ge", "Si", "Ge", "Si", "Si", "Ge", "Si", "Si", "Si", "Si", "Ge", "Ge", "Ge", "Ge", "Ge", "Si", "Ge", "Ge", "Ge", "Ge", "Ge", "Ge", "Ge", "Si", "Ge", "Ge", "Ge", "Ge", "Ge", "Ge", "Ge", "Ge", "Ge", "Ge", "Ge", "Ge", "Ge", "Ge", "Ge", "Ge", "Si", "Si", "Ge", "Ge", "Ge", "Ge", "Ge", "Si", "Ge", "Ge", "Ge", "Ge", "Ge", "Ge", "Ge", "Si", "Ge", "Ge", "Ge", "Ge", "Ge", "Ge", "Ge", "Ge", "Ge", "Ge", "Ge", "Ge", "Ge", "Ge", "Ge", "Ge"], "positions_A": [[0.008, 0.005, 0.972], [7.756, 1.362, 2.912], [1.939, 2.7, 2.932], [1.931, 4.067, 0.971], [0.004, 10.972, 4.837], [0.023, 1.349, 6.769], [1.919, 2.726, 6.748], [1.955, 4.09, 4.836], [7.74, 5.514, 0.972], [0.024, 6.888, 2.909], [1.939, 8.237, 2.909], [1.937, 9.601, 0.978], [0.006, 5.492, 4.837], [7.755, 6.904, 6.773], [1.92, 8.263, 6.774], [1.933, 9.606, 4.831], [3.873, 10.951, 0.992], [3.883, 1.355, 2.908], [5.82, 2.723, 2.909], [5.826, 4.097, 0.999], [3.877, 10.946, 4.817], [3.854, 1.341, 6.773], [5.84, 2.75, 6.773], [5.802, 4.117, 4.809], [3.896, 5.484, 0.994], [3.855, 6.866, 2.932], [5.819, 8.243, 2.913], [5.823, 9.627, 0.952], [3.872, 5.464, 4.817], [3.882, 6.883, 6.748], [5.839, 8.27, 6.771], [5.826, 9.631, 4.858], [0.008, 0.005, 8.717], [7.756, 1.362, 10.657], [1.939, 2.7, 10.677], [1.931, 4.067, 8.716], [0.004, 10.972, 12.582], [0.023, 1.349, 14.514], [1.919, 2.726, 14.493], [1.955, 4.09, 12.581], [7.74, 5.514, 8.717], [0.024, 6.888, 10.654], [1.939, 8.237, 10.654], [1.937, 9.601, 8.724], [0.006, 5.492, 12.582], [7.755, 6.904, 14.518], [1.92, 8.263, 14.52], [1.933, 9.606, 12.577], [3.873, 10.951, 8.737], [3.883, 1.355, 10.653], [5.82, 2.723, 10.654], [5.826, 4.097, 8.745], [3.877, 10.946, 12.563], [3.854, 1.341, 14.519], [5.84, 2.75, 14.518], [5.802, 4.117, 12.554], [3.896, 5.484, 8.739], [3.855, 6.866, 10.678], [5.819, 8.243, 10.658], [5.823, 9.627, 8.698], [3.872, 5.464, 12.562], [3.882, 6.883, 14.493], [5.839, 8.27, 14.516], [5.826, 9.631, 12.604], [0.007, 0.039, 16.522], [0.01, 1.339, 18.487], [1.909, 2.752, 18.531], [1.937, 4.091, 16.499], [0.025, 0.018, 20.489], [0.009, 1.333, 22.549], [1.934, 2.773, 22.503], [1.931, 4.091, 20.513], [0.006, 5.506, 16.496], [0.008, 6.843, 18.515], [1.936, 8.272, 18.533], [1.91, 9.612, 16.501], [0.025, 5.477, 20.517], [0.008, 6.843, 22.52], [1.931, 8.279, 22.504], [1.932, 9.597, 20.514], [3.874, 0.021, 16.496], [3.87, 1.357, 18.515], [5.849, 2.721, 18.505], [5.821, 4.096, 16.5], [3.854, 10.962, 20.517], [3.871, 1.357, 22.519], [5.825, 2.744, 22.529], [5.827, 4.085, 20.512], [3.874, 5.503, 16.499], [3.87, 6.848, 18.512], [5.822, 8.243, 18.506], [5.85, 9.618, 16.501], [3.854, 5.469, 20.514], [3.87, 6.851, 22.522], [5.826, 8.25, 22.53], [5.825, 9.591, 20.514], [0.007, 0.039, 24.565], [0.01, 1.339, 26.53], [1.909, 2.752, 26.574], [1.937, 4.091, 24.542], [0.025, 0.018, 28.532], [0.009, 1.333, 30.592], [1.934, 2.773, 30.546], [1.931, 4.091, 28.556], [0.006, 5.506, 24.539], [0.008, 6.843, 26.557], [1.936, 8.272, 26.575], [1.91, 9.612, 24.544], [0.025, 5.477, 28.56], [0.008, 6.843, 30.563], [1.931, 8.279, 30.547], [1.932, 9.597, 28.557], [3.874, 0.021, 24.539], [3.87, 1.357, 26.558], [5.849, 2.721, 26.548], [5.821, 4.096, 24.543], [3.854, 10.962, 28.56], [3.871, 1.357, 30.562], [5.825, 2.744, 30.572], [5.827, 4.085, 28.555], [3.874, 5.503, 24.542], [3.87, 6.848, 26.555], [5.822, 8.243, 26.549], [5.85, 9.618, 24.544], [3.854, 5.469, 28.557], [3.87, 6.851, 30.565], [5.826, 8.25, 30.573], [5.825, 9.591, 28.557]]}, "superlattice_after_relaxing": {"cell_A": [[7.758, 0.0, 0.0], [0.0, 10.972, 0.0], [0.0, 0.0, 31.576]], "symbols": ["Si", "Si", "Si", "Ge", "Si", "Si", "Si", "Si", "Ge", "Si", "Si", "Si", "Ge", "Si", "Si", "Si", "Si", "Si", "Si", "Si", "Si", "Ge", "Ge", "Si", "Ge", "Si", "Ge", "Si", "Si", "Ge", "Si", "Si", "Si", "Si", "Si", "Ge", "Si", "Si", "Si", "Si", "Ge", "Si", "Si", "Si", "Ge", "Si", "Si", "Si", "Si", "Si", "Si", "Si", "Si", "Ge", "Ge", "Si", "Ge", "Si", "Ge", "Si", "Si", "Ge", "Si", "Si", "Si", "Si", "Ge", "Ge", "Ge", "Ge", "Ge", "Si", "Ge", "Ge", "Ge", "Ge", "Ge", "Ge", "Ge", "Si", "Ge", "Ge", "Ge", "Ge", "Ge", "Ge", "Ge", "Ge", "Ge", "Ge", "Ge", "Ge", "Ge", "Ge", "Ge", "Ge", "Si", "Si", "Ge", "Ge", "Ge", "Ge", "Ge", "Si", "Ge", "Ge", "Ge", "Ge", "Ge", "Ge", "Ge", "Si", "Ge", "Ge", "Ge", "Ge", "Ge", "Ge", "Ge", "Ge", "Ge", "Ge", "Ge", "Ge", "Ge", "Ge", "Ge", "Ge"], "positions_A": [[0.006, -0.013, 1.001], [7.754, 1.365, 2.921], [1.942, 2.692, 2.944], [1.942, 4.076, 1.0], [0.004, 10.973, 4.844], [0.024, 1.349, 6.775], [1.918, 2.728, 6.752], [1.955, 4.091, 4.84], [7.738, 5.481, 1.001], [0.021, 6.893, 2.91], [1.942, 8.235, 2.913], [1.943, 9.619, 1.004], [0.007, 5.495, 4.838], [7.756, 6.906, 6.775], [1.919, 8.264, 6.775], [1.931, 9.605, 4.834], [3.872, 10.965, 1.002], [3.884, 1.356, 2.921], [5.816, 2.72, 2.917], [5.817, 4.087, 1.006], [3.876, 10.941, 4.821], [3.853, 1.342, 6.773], [5.841, 2.751, 6.771], [5.803, 4.12, 4.81], [3.899, 5.488, 1.0], [3.858, 6.87, 2.938], [5.817, 8.246, 2.923], [5.815, 9.64, 0.977], [3.872, 5.464, 4.818], [3.882, 6.885, 6.749], [5.841, 8.271, 6.776], [5.828, 9.633, 4.867], [0.008, 0.007, 8.723], [7.756, 1.361, 10.665], [1.94, 2.696, 10.682], [1.932, 4.067, 8.722], [0.006, 10.971, 12.592], [0.026, 1.356, 14.521], [1.914, 2.739, 14.498], [1.955, 4.092, 12.58], [7.74, 5.515, 8.72], [0.024, 6.894, 10.654], [1.939, 8.24, 10.649], [1.936, 9.603, 8.721], [0.007, 5.487, 12.572], [7.758, 6.899, 14.504], [1.913, 8.247, 14.49], [1.932, 9.608, 12.568], [3.873, 10.951, 8.734], [3.883, 1.353, 10.648], [5.819, 2.719, 10.646], [5.827, 4.096, 8.742], [3.875, 10.945, 12.555], [3.851, 1.369, 14.486], [5.846, 2.743, 14.481], [5.803, 4.122, 12.535], [3.898, 5.486, 8.743], [3.855, 6.87, 10.681], [5.819, 8.248, 10.661], [5.823, 9.629, 8.7], [3.871, 5.464, 12.562], [3.881, 6.886, 14.494], [5.846, 8.252, 14.5], [5.827, 9.636, 12.607], [0.009, 0.057, 16.493], [0.013, 1.334, 18.476], [1.905, 2.759, 18.517], [1.926, 4.083, 16.468], [0.025, 0.018, 20.48], [0.009, 1.331, 22.542], [1.934, 2.772, 22.498], [1.932, 4.088, 20.507], [0.008, 5.54, 16.466], [0.012, 6.839, 18.511], [1.933, 8.276, 18.526], [1.9, 9.592, 16.474], [0.025, 5.474, 20.513], [0.008, 6.841, 22.516], [1.931, 8.279, 22.502], [1.933, 9.597, 20.51], [3.873, 0.003, 16.489], [3.868, 1.356, 18.501], [5.853, 2.721, 18.495], [5.832, 4.105, 16.493], [3.853, 10.966, 20.511], [3.87, 1.354, 22.521], [5.824, 2.743, 22.529], [5.826, 4.081, 20.508], [3.871, 5.499, 16.492], [3.867, 6.846, 18.506], [5.825, 8.242, 18.494], [5.86, 9.604, 16.474], [3.853, 5.47, 20.51], [3.87, 6.85, 22.52], [5.826, 8.251, 22.523], [5.824, 9.591, 20.503], [0.007, 0.039, 24.56], [0.01, 1.338, 26.524], [1.907, 2.755, 26.572], [1.937, 4.09, 24.538], [0.023, 0.018, 28.524], [0.006, 1.325, 30.585], [1.938, 2.76, 30.54], [1.931, 4.089, 28.558], [0.006, 5.506, 24.538], [0.009, 6.838, 26.56], [1.936, 8.27, 26.584], [1.909, 9.609, 24.548], [0.025, 5.482, 28.571], [0.006, 6.851, 30.576], [1.937, 8.297, 30.578], [1.932, 9.594, 28.568], [3.873, 0.02, 24.545], [3.869, 1.359, 26.566], [5.851, 2.723, 26.558], [5.822, 4.094, 24.547], [3.855, 10.962, 28.569], [3.872, 1.328, 30.597], [5.819, 2.749, 30.608], [5.826, 4.08, 28.575], [3.873, 5.502, 24.539], [3.87, 6.845, 26.554], [5.822, 8.24, 26.548], [5.85, 9.616, 24.542], [3.854, 5.47, 28.557], [3.872, 6.851, 30.564], [5.821, 8.27, 30.591], [5.825, 9.587, 28.556]]}, "run_times": ["r²SCAN+rVV10 relaxation of a strained layer in VASP, 2 runs (32 atoms): 1,126 to 2,386 s each on 16 vCPUs (AMD EPYC).", "r²SCAN and HSE06 levels of a strained layer in VASP, 2 runs (32 atoms): 722 to 2,954 s each on 16 vCPUs (AMD EPYC).", "r²SCAN levels of a strained layer, without and with spin–orbit coupling, in VASP, 2 runs (32 atoms): 534 to 1,060 s each on 16 vCPUs (AMD EPYC, Intel Xeon).", "r²SCAN relaxation of the superlattice in VASP (128 atoms): 1,290 s on 60 vCPUs (AMD EPYC)."]}